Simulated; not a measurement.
{"formula": "InGe2TaO8", "space_group": "I-4m2", "property": "spin–orbit splittings at the band edges", "method": {"name": "r²SCAN with spin–orbit coupling", "program": "dft", "known_error": "In our tests on 11 semiconductors with no atom heavier than tellurium, r²SCAN's split-off energies were typically 5% under the measured ones (in Carrier and Wei, arXiv:cond-mat/0403409), while its gaps are usually too narrow, and its spin splittings have had only one test against measurement (Sakano et al., arXiv:1205.3005)."}, "notes": ["The bands, and so the gap, were made self-consistent with spin–orbit coupling, with no atom moved.", "Coordinates of k are in the reciprocal axes of the conventional cell.", "The remaining notes are on the crystal's structure and ground state.", "In a wide-gap oxide of Ti, V, Nb, Ta, Mo or W, the gap in r²SCAN is typically 0 to 15% below the measured edge of absorption, by our tests."], "structure": {"cell": {"a": 6.61, "c": 6.259}, "sites": [["In", "2a", 0, 0, 0], ["Ge", "2b", 0, 0, 0.5], ["Ge", "2c", 0, 0.5, 0.25], ["Ta", "2d", 0, 0.5, 0.75], ["O", "8i", 0.199, 0, 0.317], ["O", "8i", 0.3191, 0, 0.9537]], "relaxed_in": "r²SCAN", "starting_structure": "a calculated one from the Alexandria database"}, "values": {"r²SCAN_gap_without_the_coupling_eV": 4.19, "r²SCAN_gap_with_the_coupling_eV": 4.19, "valence_top_at": "near k = (0, 0, 0.17)", "conduction_bottom_at": "Γ", "valence_spin_splitting_meV": 0, "conduction_spin_splitting_meV": 0, "conduction_spin_splitting_coefficient_α_eV_Å": "under 0.05"}, "ground_state": {"method": "r²SCAN", "program": "dft", "energy_above_hull_meV_per_atom": 92, "magnetic_order": "none"}, "notes_on_the_results": {"notes": ["Without the coupling, neither edge is a threefold level that lies clear of the other bands, so no split-off energy is given.", "Spins at the valence edge: the band's two branches lie within 1 meV of each other. The edge lies 0.167 Å⁻¹ from Γ, where time reversal makes them meet, and 8.6 meV higher than the band there. That is more than the splitting, so the edge has been moved by something else, and no linear coefficient describes it.", "Spins at the conduction edge: the band's two branches lie within 1 meV of each other. Near Γ they have no splitting that is linear in k, or one with a coefficient under 0.05 eV Å."]}, "run_times": {"this_property": ["r²SCAN+SOC single point with band energies (12 atoms, 4×4×4 k-mesh, with a search for the band edges over many further k-points): 15 s on 16 vCPUs (AMD EPYC)."]}}